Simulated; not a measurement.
{"formula": "InAsF6", "space_group": "R-3", "property": "a calculation that gave no result", "of": {"calculation": "the phonons' Boltzmann equation", "settings": {"functional": "r2SCAN", "temperature": 300, "grain": 100}}, "method": {"name": "the phonons' Boltzmann equation, for the crystal as relaxed in r²SCAN", "program": "dft"}, "notes": ["The remaining notes are on the crystal's structure and ground state.", "The gap of a halide in r²SCAN is typically 25 to 35% too narrow, by our tests."], "structure": {"cell": {"a": 7.447, "c": 7.561}, "sites": [["In", "3a", 0, 0, 0], ["As", "3b", 0, 0, 0.5], ["F", "18f", 0.0593, 0.2128, 0.6344]], "relaxed_in": "r²SCAN", "starting_structure": "a calculated one from the Materials Project"}, "ground_state": {"method": "r²SCAN", "program": "dft", "energy_above_hull_meV_per_atom": 279, "magnetic_order": "none"}, "notes_on_the_results": {"notes": ["The conductivity isn't settled, since the fitted force constants miss the harmonic forces by 5.7%, where the limit is 5%. That is a failure of the fit, which can come of displacing a loosely held atom too far, and isn't a finding about the crystal."]}, "run_times": {"this_calculation": ["Drawing of randomly displaced supercells: 2 s on 4 vCPUs (Intel Xeon).", "r²SCAN single point, 172 runs: from 6 s (24 atoms, 6 k-points) to 24 s (40 atoms, 9 k-points) on 4 vCPUs (AMD EPYC), summing to 39 min.", "r²SCAN single point, 2 runs (40 atoms, 12 k-points): 7 to 10 s each on 16 vCPUs (AMD EPYC).", "r²SCAN DFPT permittivity and Born charges with their ground state (8 atoms, 81 k-points, further k-points of its own for the field's response): 8 s on 16 vCPUs (AMD EPYC).", "phono3py, harmonic phonons, after a fit of force constants to given forces (8 atoms, 1,701 q-points): 40 s on 16 vCPUs (AMD EPYC).", "Together these used 2.9 vCPU-hours."]}}